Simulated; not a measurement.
{"formula": "Li2PuAsN", "space_group": "I4/mcm", "property": "magnetic ordering temperature, exchange couplings and magnons", "method": {"name": "r²SCAN linear response, with a classical Monte Carlo", "program": "The DFT code and UppASD 6.0.2", "known_error": "Our tests had too few crystals with such spins to give its error."}, "notes": ["The spins are turned slightly, with all the electrons free to relax, and the energy is mapped on E = −Σ J e·e over pairs of unit vectors, so a positive J favours parallel spins.", "The response is on a k-mesh of 108 points, with 212 empty bands and a smearing of 0.05 eV.", "The Curie–Weiss temperature is much rougher than an ordering temperature, and can have the wrong sign where couplings compete.", "With the same couplings, quantum spins S would have mean-field and Curie–Weiss temperatures (S + 1)/S times as large as these classical ones.", "The remaining notes are on the crystal's structure and ground state.", "A partly filled 5f shell has several states in r²SCAN, and a calculation can end in one that is up to 0.1 eV per atom above the lowest, with another gap and another ranking of the magnetic orders.", "r²SCAN puts the filled 5f levels of plutonium too high and the empty ones too low, so the real gap may be much wider than r²SCAN's.", "The ground state's two gaps alone don't show whether spin–orbit coupling has inverted the bands.", "With spin–orbit coupling a gap in r²SCAN is usually too narrow, unless the bands are inverted, so it needn't be nearer the real one than the gap without.", "r²SCAN can choose the wrong magnetic order, or give one to a crystal that really has none."], "caution": "Some of these results are doubtful; see the notes after them.", "structure": {"cell": {"a": 5.968, "c": 8.782}, "sites": [["Li", "8h", 0.1752, 0.6752, 0], ["Pu", "4a", 0, 0, 0.25], ["As", "4b", 0, 0.5, 0.25], ["N", "4c", 0, 0, 0]], "relaxed_in": "r²SCAN", "starting_structure": "a calculated one from the Alexandria database"}, "values": {"neel_temperature_K": null}, "ground_state": {"method": "r²SCAN", "program": "dft", "energy_above_hull_meV_per_atom": 34, "magnetic_order": "antiferromagnetic"}, "notes_on_the_results": {"notes": ["Because of the f moments of Pu, none of the figures below is given as a value.", "In this calculation it is an insulator, with a gap of 0.38 eV. That is judged on a k-mesh, between whose points so narrow a gap may close. Its spins are Pu 4.21 μB, with what they induce around them. Spin–orbit coupling is left out, and the functional describes the f moments of Pu badly, so what follows may be far from the truth.", "The chief couplings in meV, each with the first atom's number of such neighbours and how their spins lie: Pu–Pu +3.68 (2 at 4.22 Å, parallel), +0.57 (2 at 4.22 Å, opposed), −3.41 (2 at 4.39 Å, opposed), −4.31 (4 at 5.97 Å, opposed), +0.28 (4 at 6.09 Å, parallel), +0.10 (4 at 6.09 Å, opposed), +0.19 (8 at 7.41 Å, parallel), +1.10 (2 at 8.78 Å, parallel). They are chosen by strength, number and nearness, and the strongest left out is Pu–Pu −0.50 (2 at 8.44 Å, parallel), +0.35 (2 at 8.44 Å, parallel).", "All of one atom's couplings add up to: Pu +34.6 meV. In such a sum each counts as positive where it favours this order. The model fades them out between 7 and 14 Å, and each sum is of the faded ones, though the chief couplings are given whole. Pairs that the crystal's symmetry relates have different couplings in this order, which no Heisenberg model on a rigid lattice would give. One cause may be that the order strains the cell, so that the pairs' lengths differ from those listed by up to 0.03 Å. The couplings are therefore averaged for all but the magnons, and then add up to: Pu +27.0 meV. In the model, parallel spins lie 19 meV per spin above this order, with the structure held.", "In the model this order is stable against every small turn, so no spiral, canting or other order lies lower.", "In a classical Monte Carlo (UppASD) it orders at 79 K, against 104 K in mean field. The Curie–Weiss temperature is −44 K for these classical spins.", "Magnons, by UppASD's linear spin-wave theory without anisotropy: their band is 21 meV wide, and long waves travel at 7.1 km/s.", "In our tests this response put near neighbours' couplings up to about 4 meV too far in favour of the order that it started from. With couplings as weak as these, that can decide whether the order is stable, and raise its temperature and its magnons' energies and speeds.", "The remaining notes are on the crystal's structure and ground state.", "The ground state's moments on plutonium are the spins alone, without the orbital moments that spin–orbit coupling brings. The real moments on plutonium, and their order, may be quite different, or they may vanish.", "In its magnetic order, a distortion strains the crystal by up to 0.8% and shifts atoms by up to 0.01 Å, which is averaged out in the structure that is given."]}, "run_times": {"this_property": ["r²SCAN single point (20 atoms, 60 k-points, spin-polarised, light settings): 90 s on 4 vCPUs (Intel Xeon).", "r²SCAN single point with exchange couplings (20 atoms, 108 k-points, spin-polarised): 4.8 min on 16 vCPUs (AMD EPYC).", "UppASD, classical Heisenberg Monte Carlo temperature scan with the model's ground state and spin waves (4 spins and 308 couplings per cell, supercells of some thousands of spins): 27 s on 16 vCPUs (AMD EPYC).", "Together these used 89 vCPU-minutes."]}}